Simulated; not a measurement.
{"formula": "MgCdSe2", "space_group": "Pc", "property": "refractive index and optical absorption", "method": {"name": "r²SCAN+rVV10 by independent particles, moved to HSE06's gap, without excitons, local fields, phonons or spin–orbit coupling", "program": "dft", "known_error": "In our tests on 54 crystals with direct gaps over 1.2 eV, it missed the refractive index measured below the gap by 3% on average, while Abbe numbers were about a quarter too high, and absorption near the edge was often only half the measured."}, "notes": ["The onsets share the error of HSE06's gap. In our tests on 150 semiconductors to which it gave 1 to 4 eV, HSE06 missed the measured gap by 0.3 eV on average, and was up to about 1 eV too narrow in ionic ones.", "The remaining notes are on the crystal's structure and ground state.", "The gap in r²SCAN+rVV10 is typically 20 to 30% too narrow, by our tests."], "caution": "Some of these results are doubtful; see the notes after them.", "structure": {"cell": {"a": 4.043, "b": 7.609, "c": 7.415, "beta": 114.36}, "sites": [["Mg", "2a", 0, 0.1234, 0], ["Cd", "2a", 0.3082, 0.4122, 0.5882], ["Se", "2a", 0.3244, 0.108, 0.7641], ["Se", "2a", 0.8997, 0.382, 0.2037]], "relaxed_in": "r²SCAN+rVV10", "starting_structure": "a calculated one from the Alexandria database"}, "values": {"refractive_index_at_long_wavelengths": 2.37, "electronic_permittivity": 5.6, "refractive_index_at_589_nm": 2.57, "refractive_index_at_589_nm_by_polarisation": {"at 22° from c": 2.52, "along b": 2.57, "at 47° from a": 2.62}, "birefringence_at_long_wavelengths": 0.06, "birefringence_at_589_nm": 0.096, "abbe_number": null, "onset_of_direct_absorption_at_1_per_μm_eV": 2.29, "onset_above_band_gap_eV": 0.07, "onset_of_direct_absorption_at_10_per_μm_eV": 3.47, "direct_absorption_at_589_nm_per_μm": 0, "efficiency_of_an_ideal_solar_cell_0.5_μm_thick_by_direct_absorption_percent": 16.1}, "ground_state": {"method": "r²SCAN+rVV10", "program": "dft", "energy_above_hull_meV_per_atom": 67, "magnetic_order": "none"}, "notes_on_the_results": {"notes": ["Every transition is moved up by 0.40 eV, which makes the least direct gap 2.21 eV, as in HSE06. That is also its band gap.", "The transition across r²SCAN+rVV10's least direct gap, at Γ, is allowed: its Kane energy 2|p|²/m is 3.05 eV, as a mean over polarisations. Another strong transition lies only 0.05 eV higher, and isn't counted.", "Some polarisation reaches 1 per μm at 2.23 eV, and at 2.43 eV all of them do, a spread of 0.19 eV. The first polarisation lies nearly perpendicular to the bc plane and the last at 3° from c, 89° apart.", "Up to 9 eV, the mean ε₂, smoothed by 0.1 eV, has a peak of 8.5 at 5.6 eV.", "The mean index rises by 0.1703 from 656 to 486 nm, for an Abbe number of 9.2, which doesn't count, since the crystal absorbs at or near those wavelengths.", "Sunlight (AM1.5G) offers 10.4 mA/cm² above the band gap of 2.21 eV, of which a film 500 nm thick on a mirror, with no reflection at its front, absorbs 9.1. With only the radiative loss of a perfect absorber with that gap, a film's efficiency would be 16.1%.", "Spin–orbit coupling, which is left out, narrows the band gap by 0.09 eV, and may move the onsets by as much.", "The remaining notes are on the crystal's structure and ground state.", "Another structure of this formula, one built by analogy in space group P-4m2, lies 53 meV per atom below the crystal."]}, "run_times": {"this_property": ["HSE06 single point with band energies (8 atoms, 54 k-points, bands at 3 k-points): 19 s on 16 vCPUs (AMD EPYC).", "r²SCAN+rVV10 single point with independent-particle optics (8 atoms, 84 k-points, 101 bands, k·p interpolation between the k-points): 71 s on 4 vCPUs (AMD EPYC).", "r²SCAN+rVV10 single point with independent-particle optics (8 atoms, 84 k-points, 1 k-point for the optics, 15 empty bands): 33 s on 4 vCPUs (AMD EPYC).", "Together these used 12 vCPU-minutes."]}}